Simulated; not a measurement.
{"formula": "La2Rh2Cu", "space_group": "C2/c", "property": "Bader charges", "method": {"name": "r²SCAN, with Bader's analysis of the density", "program": "our DFT code", "known_error": "In our tests on over 100 crystals, our DFT code's and VASP's mean charges of an element differed by 0.01 e in the median, and by about 0.3 e at most, in perchlorates, where our DFT code's match a calculation with all the electrons."}, "notes": ["A Bader charge is not an oxidation state: in a salt it's usually smaller, and in an alloy it also counts how the atoms share the space.", "Our own script averages the atoms' charges, and gives any maximum of the density on a bond between two like atoms of a non-metal or metalloid to those atoms.", "Electrons between the atoms, as in an electride, count as an atom's unless the density has a maximum there."], "structure": {"cell": {"a": 10.04, "b": 5.451, "c": 8.152, "beta": 107.43}, "sites": [["La", "8f", 0.1471, 0.1503, 0.1502], ["Rh", "8f", 0.1293, 0.3608, 0.519], ["Cu", "4e", 0, 0.6414, 0.25]], "relaxed_in": "r²SCAN", "starting_structure": "a calculated one from the Alexandria database"}, "values": {"mean_charges_e": {"La": 1.31, "Rh": -1.11, "Cu": -0.4}, "mean_basin_volumes_Å3": {"La": 21.9, "Rh": 22.3, "Cu": 18.0}}, "ground_state": {"method": "r²SCAN", "program": "our DFT code", "energy_above_hull_meV_per_atom": 64, "magnetic_order": "none"}, "run_times": {"this_property": ["Our DFT code, r²SCAN single point with Bader charges (10 atoms, 450 k-points): 23 s on 16 vCPUs (Intel Xeon)."]}}